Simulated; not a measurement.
{"material": "amorphous Al₆₉Si₂₃La₈ oxide", "family": "amorphous high-κ oxides", "design": {"base": "Al", "second": "La", "second_percent": 8, "third": "Si", "third_percent": 23, "fourth": null, "fourth_percent": 0, "nitrogen": 0}, "nominal_atomic_percent": {"Al": 26.39, "La": 3.06, "O": 61.76, "Si": 8.8}, "method": "One cell of this glass, which learned potentials quenched from the melt and DFT then relaxed. One cell's values scatter about the glass's. Springs kept the hot anions from pairing. So fast a quench leaves more disorder than a real glass has, and the composition may really crystallise or unmix. VASP then calculated the cells in r²SCAN+rVV10 at one k-point, without spin. A cell counts as relaxed if no force is over 0.15 eV/Å. A learned potential proposes how the ions follow a strain or a field, and directions in which it slides are pinned. That can leave one cell's modulus a fifth too high. The moduli are Voigt's averages, an upper bound. Neighbours are counted within 1.32 times the cation's usual distance to its three nearest anions, and their means are over the cations. The mean bond length averages each kind of bond's median. The formation energy is from the elements' crystals and molecules, whose runs had their own cutoff and k-meshes, with no correction. The electrons' responses are plain r²SCAN's. The spectrum is of independent electrons on a finer mesh, with the empty bands raised by HSE06's shift. Tauc's line is fitted where α is 30,000 to 200,000 per cm, and no gap is given where it ends well below the cells' lowest transitions. The index is at 633 nm, from ε∞ in a finite field, with that spectrum's dispersion.", "check_against_measurements": {"summary": "Against measurements on dense films and bulk glasses of oxides and oxynitrides, this method's mean error, and its root-mean-square error in a change, were: density 1% low and 5% (45 cases); Young's modulus 18% low and 21% (29 cases); index 1% high and 3% (34 cases); dielectric constant κ 3% low and 37% (76 cases); Tauc gap 13% low and 23% (31 cases, and 1 with no value). Over amorphous materials of all sorts, they were 1% high and 2% for 50 bond lengths, and 1% high and 13% for 53 coordination numbers. No formation energy or thermal conductivity was compared.", "properties": {"density": {"bar": "met", "least_change_taken_as_resolved": "12%"}, "Young's modulus": {"bar": "missed, with an error in a change of 21% (23% among films), against a bar of 11% and 64% for predicting no change", "least_change_taken_as_resolved": "26%"}, "refractive index": {"bar": "missed, with an error in a change of 4.1% among films, against a bar of 3.5% and 19% for predicting no change", "least_change_taken_as_resolved": "7%"}, "dielectric constant κ": {"bar": "missed, with an error in a change of 37% (45% among films), against a bar of 15% and 90% for predicting no change", "least_change_taken_as_resolved": "57%"}, "Tauc gap": {"bar": "missed, with an error in a change of 23%, against a bar of 9% and 39% for predicting no change", "least_change_taken_as_resolved": "26%"}, "mean bond length": {"bar": "missed, with an error in a change of 2.7% among films, against a bar of 2% and 22% for predicting no change", "least_change_taken_as_resolved": "4%"}, "mean coordination number": {"bar": "missed, with an error in a change of 13% (15% among films), against a bar of 10% and 69% for predicting no change", "least_change_taken_as_resolved": "17%"}}}, "atoms_in_the_cell": {"Al": 27, "La": 3, "O": 63, "Si": 9}, "density_g_per_cm3": 3.212, "youngs_modulus_gpa": 105.831, "mean_coordination": 4.41, "mean_bond_length_angstrom": 1.843, "formation_energy_ev_per_atom": -3.179, "bulk_modulus_gpa": 78.361, "shear_modulus_gpa": 41.505, "failures": [], "structure_from_the_learned_potential": {"cubic_cell_side_angstrom": 10.751, "positions_angstrom": {"Al": [[1.77, 3.204, 8.395], [1.301, 10.018, 0.903], [8.181, 2.926, 6.195], [8.807, 0.778, 8.571], [4.565, 0.104, 0.649], [3.076, 5.936, 6.245], [10.214, 1.527, 3.807], [2.065, 3.123, 5.081], [6.016, 1.962, 7.258], [6.897, 6.301, 9.481], [2.972, 0.866, 6.714], [8.844, 5.593, 6.8], [7.692, 9.088, 10.232], [9.948, 4.516, 2.268], [10.449, 9.406, 6.864], [10.647, 8.283, 9.773], [6.745, 10.263, 2.458], [1.018, 0.339, 8.836], [3.827, 5.363, 1.596], [1.328, 6.685, 1.075], [2.224, 8.461, 8.025], [5.233, 4.002, 4.949], [7.047, 5.376, 1.713], [9.876, 1.699, 0.886], [7.678, 2.514, 3.136], [2.03, 5.719, 9.31], [3.949, 10.387, 3.528]], "La": [[9.32, 8.132, 2.215], [2.198, 2.358, 1.189], [9.376, 4.301, 9.667]], "O": [[2.399, 9.208, 3.564], [0.451, 0.696, 1.424], [0.828, 7.083, 4.055], [0.586, 9.917, 10.057], [3.132, 4.288, 8.801], [8.754, 2.26, 4.678], [4.458, 4.924, 6.68], [5.451, 5.504, 9.042], [7.747, 5.594, 0.102], [3.433, 8.362, 9.388], [10.486, 6.019, 1.547], [7.79, 9.566, 3.698], [1.717, 4.922, 5.468], [4.778, 0.714, 6.837], [5.218, 2.916, 8.407], [6.303, 7.993, 9.675], [9.185, 8.962, 5.845], [5.432, 5.78, 1.349], [0.042, 10.628, 4.117], [5.022, 9.886, 2.143], [2.543, 0.412, 5.082], [1.003, 6.973, 10.075], [0.841, 8.434, 1.473], [9.061, 1.548, 2.416], [1.528, 1.874, 9.485], [5.261, 10.241, 9.933], [7.744, 1.693, 7.51], [4.753, 9.681, 4.886], [3.796, 3.696, 2.185], [2.847, 10.734, 0.763], [10.363, 0.295, 7.704], [2.364, 10.401, 7.874], [7.636, 9.624, 1.128], [5.488, 5.65, 4.365], [3.268, 7.17, 5.049], [3.748, 3.144, 4.933], [5.001, 8.944, 7.505], [9.175, 3.896, 7.238], [1.186, 9.122, 5.936], [2.455, 6.678, 7.721], [6.931, 10.207, 6.149], [2.502, 5.391, 0.364], [8.196, 4.037, 2.214], [7.824, 5.287, 5.417], [4.851, 1.851, 0.84], [10.303, 6.289, 6.192], [7.614, 6.543, 3.009], [2.761, 6.712, 2.4], [10.598, 3.344, 1.058], [8.113, 10.033, 8.906], [9.126, 8.067, 10.545], [0.382, 8.406, 8.106], [8.22, 6.127, 8.331], [2.029, 2.384, 6.837], [3.83, 1.31, 3.061], [5.988, 3.338, 3.333], [6.407, 3.043, 5.927], [9.236, 1.767, 9.999], [6.934, 7.717, 5.311], [10.312, 4.783, 3.941], [6.5, 1.22, 2.687], [0.73, 4.541, 8.828], [0.935, 2.479, 3.912]], "Si": [[4.671, 4.404, 8.232], [4.954, 2.348, 2.439], [5.354, 9.967, 6.315], [2.386, 7.497, 3.78], [0.337, 5.752, 4.928], [7.739, 9.118, 5.252], [4.942, 8.864, 9.16], [6.932, 6.295, 4.515], [1.423, 10.073, 4.686]]}}, "structure_relaxed_by_dft": {"cubic_cell_side_angstrom": 10.754, "positions_angstrom": {"Al": [[1.769, 3.204, 8.398], [1.306, 10.016, 0.907], [8.175, 2.927, 6.201], [8.819, 0.775, 8.566], [4.569, 0.108, 0.648], [3.078, 5.938, 6.246], [10.209, 1.526, 3.813], [2.058, 3.125, 5.089], [6.014, 1.954, 7.263], [6.902, 6.308, 9.492], [2.97, 0.862, 6.714], [8.851, 5.597, 6.811], [7.707, 9.094, 10.228], [9.945, 4.52, 2.27], [10.455, 9.404, 6.857], [10.647, 8.284, 9.768], [6.757, 10.271, 2.451], [1.025, 0.335, 8.842], [3.824, 5.369, 1.593], [1.33, 6.688, 1.07], [2.222, 8.457, 8.045], [5.23, 4.001, 4.955], [7.046, 5.38, 1.723], [9.876, 1.69, 0.887], [7.679, 2.517, 3.141], [2.027, 5.722, 9.308], [3.954, 10.385, 3.521]], "La": [[9.326, 8.128, 2.205], [2.198, 2.353, 1.207], [9.373, 4.294, 9.674]], "O": [[2.401, 9.211, 3.557], [0.445, 0.685, 1.423], [0.826, 7.087, 4.051], [0.6, 9.909, 10.06], [3.127, 4.291, 8.801], [8.755, 2.265, 4.683], [4.459, 4.925, 6.685], [5.457, 5.511, 9.047], [7.75, 5.599, 0.112], [3.443, 8.36, 9.395], [10.495, 6.015, 1.544], [7.793, 9.567, 3.689], [1.715, 4.928, 5.473], [4.773, 0.713, 6.838], [5.222, 2.918, 8.411], [6.315, 8.003, 9.682], [9.181, 8.963, 5.848], [5.432, 5.788, 1.357], [0.039, 10.628, 4.109], [5.034, 9.888, 2.138], [2.545, 0.412, 5.081], [1.009, 6.984, 10.073], [0.847, 8.432, 1.479], [9.06, 1.551, 2.418], [1.533, 1.872, 9.488], [5.258, 10.259, 9.926], [7.746, 1.69, 7.514], [4.741, 9.679, 4.887], [3.798, 3.698, 2.177], [2.851, 10.738, 0.772], [10.377, 0.295, 7.701], [2.365, 10.394, 7.874], [7.649, 9.653, 1.113], [5.485, 5.65, 4.378], [3.265, 7.169, 5.047], [3.74, 3.156, 4.932], [5.022, 8.944, 7.509], [9.169, 3.898, 7.245], [1.186, 9.117, 5.928], [2.458, 6.681, 7.726], [6.927, 10.227, 6.133], [2.502, 5.393, 0.359], [8.195, 4.042, 2.224], [7.826, 5.301, 5.431], [4.863, 1.852, 0.841], [10.304, 6.299, 6.198], [7.618, 6.545, 3.019], [2.763, 6.711, 2.396], [10.592, 3.337, 1.07], [8.143, 10.02, 8.892], [9.132, 8.067, 10.55], [0.379, 8.409, 8.103], [8.218, 6.131, 8.339], [2.029, 2.387, 6.839], [3.83, 1.307, 3.063], [5.989, 3.344, 3.337], [6.404, 3.038, 5.932], [9.249, 1.755, 9.998], [6.919, 7.731, 5.312], [10.313, 4.787, 3.942], [6.499, 1.222, 2.7], [0.727, 4.54, 8.834], [0.931, 2.475, 3.923]], "Si": [[4.672, 4.409, 8.24], [4.961, 2.346, 2.445], [5.351, 9.97, 6.312], [2.387, 7.503, 3.776], [0.336, 5.757, 4.932], [7.737, 9.127, 5.248], [4.952, 8.87, 9.164], [6.928, 6.302, 4.525], [1.423, 10.078, 4.683]]}}, "run_times": ["melt and quench on the learned potential PET-MAD-S 1.6 (with VASP's single points, to correct its pressure), 6 runs (102 atoms): 4,960 to 9,376 s each on 4 vCPUs (AMD EPYC).", "r²SCAN+rVV10 relaxation in VASP, 6 runs (102 atoms): 404 to 854 s each on 16 vCPUs (AMD EPYC).", "r²SCAN response to a field in VASP, 4 runs (102 atoms): 958 to 2,828 s each on 16 vCPUs (AMD EPYC, Intel Xeon).", "r²SCAN+rVV10 force constants in VASP, 4 runs (102 atoms): 523 to 2,156 s each on 16 vCPUs (AMD EPYC, Intel Xeon).", "r²SCAN+rVV10 elastic constants in VASP, 6 runs (102 atoms): 839 to 1,062 s each on 16 vCPUs (AMD EPYC, Intel Xeon).", "HSE06 levels in VASP, 4 runs (102 atoms): 109 to 216 s each on 16 vCPUs (AMD EPYC, Intel Xeon).", "r²SCAN optical spectrum in VASP, 4 runs (102 atoms): 351 to 837 s each on 16 vCPUs (AMD EPYC, Intel Xeon).", "r²SCAN response to a field in VASP (again, by damped steps, as the Born charges had missed their sum rule) (102 atoms): 1,314 s on 16 vCPUs (AMD EPYC)."]}